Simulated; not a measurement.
{"formula": "Cs2Ag2PbBr6", "space_group": "C2/m", "property": "effective masses", "method": {"name": "r²SCAN+rVV10 without spin–orbit coupling or phonons, as the bare bands' conductivity masses, averaged over each edge's carriers at 300 K", "program": "The DFT code and BoltzTraP2 26.3.1", "known_error": "Without spin–orbit coupling, masses in compounds of Tl, Pb, Bi, Po or At can be far off, and in our tests on two lead chalcogenides were about four times the measured ones or more."}, "notes": ["A carrier's mass is the harmonic mean over directions.", "The distance to the next band is the least at one k-point, among the states within 0.1 eV of the edge.", "Spin–orbit coupling on its heavy atoms can change the masses markedly.", "Coordinates of k are in the reciprocal axes of the conventional cell.", "The remaining notes are on the crystal's structure and ground state.", "r²SCAN+rVV10 puts Cu's and Ag's filled d levels too high, so such a compound's gap is typically 1 to 2 eV too narrow, and can close.", "With spin–orbit coupling a gap in r²SCAN+rVV10 is usually too narrow, so it needn't be nearer the real one than the gap without."], "values": {"electron_mass_mₑ": 0.39, "electron_masses_by_direction_mₑ": {"along b": 0.35, "normal to the ab plane": 0.36, "along a": 0.48}, "electron_density_of_states_mass_mₑ": 0.38, "effective_density_of_conduction_states_at_300_K_per_cm3": 5.9e+18, "conduction_bottom_at": "zone-boundary point k = (0, 0, 0.5)", "distance_to_the_next_conduction_band_eV": 1.22, "hole_mass_mₑ": 1.2, "hole_masses_by_direction_mₑ": {"at 6° from c": 0.8, "along b": 1.2, "at 6° from the normal to the bc plane": 2.0}, "hole_density_of_states_mass_mₑ": 1.9, "effective_density_of_valence_states_at_300_K_per_cm3": 6.6e+19, "valence_top_at": "near k = (0.08, 0.34, −0.5)", "distance_to_the_next_valence_band_eV": 0.39}, "structure": {"cell": {"a": 14.939, "b": 7.874, "c": 7.833, "beta": 119.41}, "sites": [["Cs", "4i", 0.2438, 0, 0.7058], ["Ag", "4i", 0.4239, 0, 0.3032], ["Pb", "2a", 0, 0, 0], ["Br", "4i", 0.2282, 0, 0.1553], ["Br", "8j", 0.0499, 0.2567, 0.3145]], "relaxed_in": "r²SCAN+rVV10", "starting_structure": "a calculated one from the Alexandria database"}, "ground_state": {"method": "r²SCAN+rVV10", "program": "dft", "energy_above_hull_meV_per_atom": 56, "magnetic_order": "none"}, "run_times": {"this_property": ["r²SCAN+rVV10 single point with band energies, 6 runs (11 atoms, 24 k-points): from 7 s (bands at 46 k-points) to 28 s (bands at 320 k-points) on 16 vCPUs (Intel Xeon), summing to 98 s.", "r²SCAN+rVV10 single point with band energies (11 atoms, 24 k-points, bands at 1 k-point): 10 s on 4 vCPUs (Intel Xeon).", "BoltzTraP2, band interpolation and Boltzmann transport (11 atoms, 4 bands, 598 irreducible k-points): 18 s on 4 vCPUs (Intel Xeon).", "Together these used 28 vCPU-minutes."]}}